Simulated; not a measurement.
{"material": "amorphous Ge₁₁Ga₈Se₈₁", "nominal_atomic_percent": {"Ga": 8.0, "Ge": 11.0, "Se": 81.0}, "how_its_cells_were_made": "A learned potential (a NEP) cooled 6 melts of about 100 atoms (starting temperature 1200 K) at 0.7 K/ps, under 0.3 GPa, and another, PET-MAD, annealed them. VASP, in r²SCAN+rVV10 without spin, then relaxed each glass's atoms and volume at 0 K. The melts were cooled under a load, which was chosen to bring six trial glasses near their measured densities. So fast a quench leaves more disorder than a real glass has, and the composition may really crystallise or unmix.", "cell": "Number 2 of 6. One cell's values scatter about the glass's.", "atoms_in_the_cell": {"Ga": 8, "Ge": 11, "Se": 81}, "structure": {"method": "A learned potential's quench, last relaxed in r²SCAN+rVV10 by our DFT code.", "cubic_cell_side_angstrom": 14.423, "positions_angstrom": {"Ga": [[13.82, 4.96, 7.75], [9.17, 9.46, 3.25], [3.08, 4.54, 7.3], [10.05, 10.64, 9.58], [13.57, 10.29, 1.36], [0.59, 5.35, 4.17], [0.65, 2.0, 6.06], [8.45, 7.11, 0.35]], "Ge": [[13.59, 13.45, 1.89], [12.32, 10.96, 4.8], [9.47, 7.38, 11.29], [3.87, 11.97, 0.45], [12.48, 6.2, 10.29], [5.86, 5.61, 7.52], [7.0, 10.6, 1.34], [6.59, 11.24, 9.79], [5.68, 9.34, 7.47], [12.03, 7.45, 3.61], [0.14, 1.99, 2.29]], "Se": [[9.07, 9.49, 0.73], [10.48, 5.24, 11.08], [6.38, 7.51, 6.17], [7.82, 13.84, 5.54], [13.09, 7.89, 11.89], [2.55, 13.34, 5.57], [4.96, 4.09, 5.91], [4.1, 5.79, 9.08], [12.93, 3.21, 13.68], [14.18, 4.58, 10.17], [8.01, 2.97, 4.2], [4.55, 14.21, 0.01], [4.29, 13.54, 8.16], [4.94, 12.92, 10.36], [10.1, 11.46, 7.29], [6.83, 9.9, 3.58], [13.36, 1.18, 12.67], [3.75, 11.47, 2.77], [6.88, 6.22, 1.93], [5.35, 10.29, 14.08], [9.24, 5.4, 6.9], [12.48, 0.95, 2.79], [9.07, 3.65, 0.67], [14.25, 11.6, 3.39], [4.54, 1.4, 7.69], [1.27, 5.88, 6.48], [12.53, 12.19, 0.24], [2.24, 2.29, 7.98], [7.85, 0.59, 7.55], [4.1, 3.11, 13.1], [12.43, 6.91, 8.05], [7.13, 11.24, 7.46], [0.16, 3.84, 0.81], [12.51, 8.14, 1.41], [7.53, 12.9, 1.67], [8.42, 2.77, 11.38], [1.1, 12.05, 8.39], [4.07, 10.5, 6.17], [1.98, 6.08, 13.25], [8.44, 11.63, 11.11], [4.8, 2.39, 10.88], [5.63, 5.03, 13.01], [7.77, 4.82, 8.67], [7.46, 7.34, 12.54], [10.36, 5.63, 0.48], [0.09, 9.93, 8.26], [12.5, 13.31, 10.02], [13.07, 2.86, 6.93], [10.63, 0.3, 10.25], [9.73, 7.34, 4.08], [11.01, 8.63, 12.69], [9.66, 2.26, 13.32], [6.71, 1.12, 11.15], [13.08, 8.78, 5.27], [12.64, 5.23, 4.11], [10.41, 11.48, 3.59], [12.36, 12.14, 6.88], [5.02, 6.23, 0.51], [3.97, 13.59, 3.76], [12.02, 11.16, 10.89], [6.85, 13.85, 14.07], [1.18, 9.63, 0.27], [1.91, 8.54, 8.78], [1.56, 3.05, 4.0], [1.18, 12.12, 10.77], [3.3, 7.7, 12.15], [2.06, 4.14, 12.0], [1.22, 0.12, 1.33], [8.86, 0.86, 3.94], [5.5, 9.08, 9.82], [0.37, 1.44, 10.75], [2.47, 8.91, 5.63], [1.67, 9.0, 11.13], [3.51, 7.44, 4.03], [1.62, 6.96, 2.74], [2.03, 14.29, 11.19], [10.08, 1.16, 8.15], [1.72, 11.76, 13.86], [9.82, 3.54, 5.71], [9.4, 8.35, 9.17], [0.35, 14.18, 5.37]]}}, "density": {"method": "The volume that VASP's r²SCAN+rVV10 gave after the learned potential's quench.", "known_error": "It was about 4% under the measured density in 32 chalcogenide glasses and films.", "g_per_cm3": 4.29}, "thermal_conductivity": {"method": "Calculated by the harmonic theory of Allen and Feldman, in r²SCAN+rVV10 without spin, by our plane-wave PAW DFT code. That relaxed the cell's atoms again at its volume, to 0.003 eV/Å, and found its force constants by perturbation theory, at 420 eV and Γ. They were interpolated to 4×4×4 wavevectors. The long-ranged forces of the Born charges are left out in this cell, where the filled and empty levels at that k-point, which may be a defect's, lie within 0.5 eV, and the levels there are smeared by 0.05 eV. A mode's diffusivity sums its couplings to the others by the heat flux, and we gave that sum's delta function a Gaussian's standard deviation of 0.36 meV, which is four spacings of the lower half of the modes. The modes have Bose–Einstein statistics, and the structure is frozen at every temperature. Anharmonicity, the long free paths of sound waves, any electrons' heat and a film's interfaces are left out.", "known_error": "It usually reads low, and it failed its check on changes. For about 35 chalcogenide glasses and films at room temperature, it gave a median of about 0.75 of the measured value, and 0.6 to 1.15 for eight in ten. Most bulk selenides read about 0.7, as did Ge₂Sb₂Te₅, the best-measured film, while one laboratory's films and two Te-rich glasses mostly read high. It followed the changes among bulk Ge–Ga–Se glasses, but among like tellurides it did worse than assuming none. Other temperatures are unchecked, and many such glasses soften or crystallise below 600 K.", "at_300_k_w_per_m_k": 0.142, "along_x_y_and_z_at_300_k_w_per_m_k": [0.152, 0.158, 0.117], "by_temperature_w_per_m_k": {"100 K": 0.129, "150 K": 0.136, "200 K": 0.14, "250 K": 0.141, "300 K": 0.142, "400 K": 0.143, "500 K": 0.143, "600 K": 0.144}}, "run_times": ["r²SCAN+rVV10 relaxation, perturbation theory and Allen–Feldman sums in our DFT code (100 atoms): 2,913 s on 16 vCPUs (AMD EPYC)."]}